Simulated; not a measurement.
{"formula": "C3H9AlO9", "space_group": "R-3", "property": "band gap", "method": {"name": "HSE06, without phonons or spin–orbit coupling, but for the values that name the coupling", "program": "dft", "known_error": "In our tests on crystals of molecules or rare-gas atoms, HSE06's gap was 2 to 4.6 eV narrower than our G₀W₀'s and 3.8 narrower than one measured band gap, though 0.3 above one edge of absorption."}, "notes": ["HSE06's band edges were sought on its k-mesh, at points where the ground state's bands lie at or near their edges, and where its own levels pointed to a narrower gap. So a place that symmetry doesn't fix is usually taken from those bands, and is only rough.", "Coordinates of k are in the reciprocal axes of the conventional cell."], "structure": {"cell": {"a": 9.498, "c": 16.7}, "sites": [["Al", "6c", 0, 0, 0.228], ["H", "18f", 0.013, 0.2636, 0.276], ["H", "18f", 0.0255, 0.2657, 0.1144], ["H", "18f", 0.0888, 0.8801, 0.6609], ["C", "18f", 0.0648, 0.5409, 0.7837], ["O", "18f", 0.0071, 0.8441, 0.7051], ["O", "18f", 0.0151, 0.8446, 0.1637], ["O", "18f", 0.0348, 0.444, 0.2593]], "relaxed_in": "r²SCAN+rVV10", "starting_structure": "a measured one from the Crystallography Open Database"}, "values": {"band_gap_eV": 7.06, "gap_type": "indirect", "valence_top_at": "near k = (0.63, −0.37, 0.61)", "conduction_bottom_at": "zone-boundary point k = (0, 0, 1.5)", "least_direct_gap_eV": 7.14, "least_direct_gap_at": "near k = (0.78, −0.62, 0.43)", "band_gap_with_spin_orbit_eV": 7.06}, "ground_state": {"method": "r²SCAN+rVV10", "program": "dft", "energy_above_hull_meV_per_atom": 66, "band_gap_eV": 5.67, "magnetic_order": "none"}, "notes_on_the_results": {"notes": ["Spin–orbit coupling doesn't change the gap in r²SCAN on this structure, and so is taken not to change HSE06's."]}, "run_times": {"this_property": ["HSE06 single point with band energies (44 atoms, 3×3×3 k-mesh, bands at 5 k-points): 28 s on 16 vCPUs (AMD EPYC).", "r²SCAN single point (44 atoms, 3×3×3 k-mesh): 7 s on 4 vCPUs (AMD EPYC).", "r²SCAN single point (44 atoms, 108 k-points): 10 s on 16 vCPUs (AMD EPYC).", "r²SCAN single point with band energies, 3 runs (44 atoms, 3×3×3 k-mesh): from 9 s (bands at 33 k-points) to 15 s (bands at 48 k-points) on 16 vCPUs, summing to 33 s.", "r²SCAN+SOC single point with band energies (44 atoms, 3×3×3 k-mesh, with a search for the band edges over many further k-points): 14 s on 16 vCPUs (AMD EPYC).", "Together these used 23 vCPU-minutes.", "Of these, the runs added for a study of the band edges with spin–orbit coupling (methods run: r²SCAN, r²SCAN+SOC) used 16 vCPU-minutes.", "A calculation may also rest on runs that weren't added for it."]}}